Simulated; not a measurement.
{"formula": "CaPb2SnS4", "space_group": "P2/m", "property": "spin–orbit splittings at the band edges", "method": {"name": "r²SCAN with spin–orbit coupling", "program": "dft", "known_error": "In our tests on 11 semiconductors with no atom heavier than tellurium, r²SCAN's split-off energies were typically 5% under the measured ones (in Carrier and Wei, arXiv:cond-mat/0403409), while its gaps are usually too narrow, and its spin splittings have had only one test against measurement (Sakano et al., arXiv:1205.3005)."}, "notes": ["The bands, and so the gap, were made self-consistent with spin–orbit coupling, with no atom moved.", "The remaining notes are on the crystal's structure and ground state.", "Without spin–orbit coupling, the gap in r²SCAN+rVV10 of a compound of Pb, Bi or Po can be far wider than the real one, as it is in PbTe and Bi₂Te₃.", "With spin–orbit coupling a gap in r²SCAN+rVV10 is usually too narrow, so it needn't be nearer the real one than the gap without."], "values": {"r²SCAN_gap_without_the_coupling_eV": 0.27, "r²SCAN_gap_with_the_coupling_eV": 0.0}, "structure": {"cell": {"a": 7.165, "b": 4.122, "c": 7.165, "beta": 109.32}, "sites": [["Ca", "1a", 0, 0, 0], ["Pb", "1f", 0, 0.5, 0.5], ["Pb", "1g", 0.5, 0, 0.5], ["Sn", "1e", 0.5, 0.5, 0], ["S", "2m", 0.2502, 0, 0.7618], ["S", "2n", 0.2422, 0.5, 0.2359]], "relaxed_in": "r²SCAN+rVV10", "starting_structure": "a calculated one from the Alexandria database"}, "ground_state": {"method": "r²SCAN+rVV10", "program": "dft", "energy_above_hull_meV_per_atom": 37, "magnetic_order": "none"}, "notes_on_the_results": {"notes": ["With the coupling any gap is under 0.05 eV in this functional, so there are no band edges to tell of.", "HSE06 with the coupling keeps a gap, of 0.06 eV."]}, "run_times": {"this_property": ["r²SCAN single point, 2 runs (8 atoms): 10 s (54 k-points) and 20 s (210 k-points) on 4 vCPUs (Intel Xeon).", "r²SCAN single point with band energies (8 atoms, 120 k-points, bands at 210 k-points): 6 s on 16 vCPUs (AMD EPYC).", "r²SCAN single point with band energies (8 atoms, 120 k-points, bands at 30 k-points): 13 s on 4 vCPUs (Intel Xeon).", "r²SCAN+SOC single point with band energies (8 atoms, 80 k-points, with a search for the band edges over many further k-points): 20 s on 16 vCPUs (Intel Xeon).", "Together these used 9.8 vCPU-minutes."]}}